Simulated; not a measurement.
{"formula": "La2Rh2Pd4B", "space_group": "P4/mmm", "property": "electric field gradients and quadrupole couplings", "method": {"name": "r²SCAN", "program": "our DFT code", "known_error": "In our tests on 74 crystals, 83 quadrupole couplings of various elements lay typically 10% from the measured ones, and within 25% four times in five, though small ones can be far off."}, "notes": ["The gradients are for atoms at rest. Vzz is the tensor's principal value of largest size. A coupling is the size of eQVzz/h, for the isotope's tabulated quadrupole moment Q (Stone, IAEA, INDC(NDS)-0833, 2021). A site's number counts its element's sites in the structure's order."], "caution": "Some of these results are doubtful; see the notes after them.", "structure": {"cell": {"a": 4.276, "c": 8.335}, "sites": [["La", "2g", 0, 0, 0.2497], ["Rh", "2e", 0, 0.5, 0.5], ["Pd", "2f", 0, 0.5, 0], ["Pd", "2h", 0.5, 0.5, 0.2397], ["B", "1d", 0.5, 0.5, 0.5]], "relaxed_in": "r²SCAN", "starting_structure": "a calculated one, made by putting other elements into a structure from the Materials Project or the Crystallography Open Database and relaxing it with the learned potential PET-OMat"}, "values": {"sites": {"La": {"Vzz_1e21_V_per_m2": 1.27, "asymmetry": 0.0, "isotope": "139La", "quadrupole_coupling_size_MHz": 6.32, "highest_NQR_line_MHz": 1.35}, "Rh": {"Vzz_1e21_V_per_m2": -6.14, "asymmetry": 0.15}, "Pd1": {"Vzz_1e21_V_per_m2": -12.8, "asymmetry": 0.16, "isotope": "105Pd", "quadrupole_coupling_size_MHz": 204, "highest_NQR_line_MHz": 61.0}, "Pd2": {"Vzz_1e21_V_per_m2": -7.86, "asymmetry": 0.0, "isotope": "105Pd", "quadrupole_coupling_size_MHz": 125, "highest_NQR_line_MHz": 37.6}, "B": {"Vzz_1e21_V_per_m2": 0.3, "asymmetry": 0.0, "Vzz_axis": "along c (towards a neighbouring Pd)", "isotope": "11B", "quadrupole_coupling_size_MHz": 0.294, "highest_NQR_line_MHz": 0.147}}}, "ground_state": {"method": "r²SCAN", "program": "our DFT code", "energy_above_hull_meV_per_atom": 0, "magnetic_order": "none"}, "notes_on_the_results": {"notes": ["By Löwdin's projections, B's p orbital along the axis of Vzz holds 0.82 electrons, and the two across it 0.84 each on average. These counts move charge from anions to cations, so they compare only between sites with like neighbours, and to about 0.03 electron. In our tests an imbalance of under 0.2 electron followed the gradient poorly.", "The gradient at Pd1 and Pd2 is what is left of large parts that cancel. In our repeats of gradients over 0.3 × 10²¹ V/m² that passed our other checks, our DFT code's and VASP's sizes differed by over a quarter at 3 of 36 sites of Pd and 12 of 55 of Pt.", "At La, Rh, Pd1 and Pd2, a coarser mesh of k-points may change the gradient by up to a quarter, or by 0.04 × 10²¹ V/m² where it is small."]}, "run_times": {"this_property": ["Our DFT code, r²SCAN single point with electric field gradients (9 atoms, 2,560 k-points): 16 s on 16 vCPUs (AMD EPYC).", "Our DFT code, r²SCAN single point with electric field gradients (9 atoms, 1,210 k-points): 26 s on 4 vCPUs (AMD EPYC).", "Our DFT code, r²SCAN single point (9 atoms, 576 k-points): 29 s on 4 vCPUs (AMD EPYC).", "Together these used 7.9 vCPU-minutes."]}}